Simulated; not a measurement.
{"material": "WB₂ on 6H-SiC(0001)", "family": "contacts to silicon carbide", "design": {"semiconductor": "6H-SiC", "face": "(0001)", "contact": "WB2"}, "name": "WB₂ on 6H-SiC(0001)", "semiconductor": "6H-SiC", "semiconductor_face": "(0001)", "contact": "WB2", "contact_structure": "relaxed from COD 1510852", "contact_space_group": "P6_3/mmc", "spin": "none, so any magnetic order is left out", "terminating_element": null, "segregated_element": null, "method": "Periodic cells of alternating semiconductor and contact, each with two interfaces and its own orientation of the contact, which takes the strain. The learned potential PET-MAD chose each cell's endings and arrangement. Our DFT code then relaxed all but the semiconductor's middle in r²SCAN (PAW, 480 eV). A barrier joins r²SCAN's Fermi level to the bulk's HSE06 band edges through the electrostatic potential in that middle, with spin–orbit coupling in the valence edge. It is the named face's, and the interface energy is the mean of that face's and the opposite one's. The interface energy is against the bulk semiconductor and the strained contact, whose strain energy is the learned potential's, at the chemical potentials given, which are in the middle of any range that is left free, and against the pure element for any added atoms. That with no reservoir has each cell at the potentials that favour it least, of those that the two crystals allow. A relaxation has settled once its forces are under 0.12 eV/Å and the next step promises under 0.03 eV, or once they are under 0.35 eV/Å and two steps have gained under 0.03 eV.", "check_against_measurements": {"summary": "This method failed its comparison with measurements on such contacts. Against 8 published barriers of cleanly laid or reacted contacts on bare 6H-SiC, it was 0.39 eV off (root mean square), and 0.18 eV too high on average. Seven more, on oxygen-covered 3C-SiC, were 0.71 eV too low. Over all 15, the difference between two contacts was 0.51 eV off, which is worse than the 0.41 eV of predicting none, and had the right sign in only 12 of 23 pairs that differ by 0.2 eV or more. Most compounds, and interface energies, are unchecked. The calculated gaps are 0.11 to 0.14 eV under the measured ones in Hara's thesis (Kyoto University). So these values are this method's, and aren't known to be a real contact's.", "properties": {}}, "notes": ["with one cell, the barrier is that of the arrangement found, and another search could give a different one", "on this polar face the barrier is rough, as the potential's slope in the semiconductor's middle is followed in a straight line to the face", "every interface is clean and at 0 K; the search lets the outer 3 to 4 Å of each crystal mix, which for a reactive metal can take up most or all of the contact, as that may be only 11 Å thick", "the search is short and can miss the lowest arrangement, and the barriers have no image lowering or band bending", "the k-mesh is shifted to leave out the zone's centre, so states at a band's very edge aren't sampled; a negative barrier means that the Fermi level lies in the band, and its size is rough", "VASP supplied the band edges' small steps from the k-mesh to the true extrema, and the spin–orbit shift", "the search could add or remove outer atoms, so the element that meets the contact needn't be the one that usually ends this face"], "electron_barrier_eV": 0.94, "hole_barrier_eV": 1.96, "hse06_band_gap_eV": 2.91, "interface_energy_J_per_m2": 1.28, "interface_energy_with_no_reservoir_J_per_m2": 1.79, "values_are": "means over the cells", "cells_without_a_result": 0, "barrier_standard_error_eV": 0.27, "barrier_standard_error_is": "from the 0.27 eV by which such a contact's cells usually scatter", "chemical_potentials_against_the_elements_eV": {"Si": -0.36, "C": -0.36, "W": -0.5, "B": -0.25}, "cells": [{"contact_face": "(0001)", "contact_strains_percent": [2.2, 2.2], "area_angstrom2": 24.6, "formula": "C24B42Si27W20", "electron_barrier_eV": 0.94, "hole_barrier_eV": 1.96, "interface_energy_J_per_m2": 1.28, "rough_electron_barrier_at_the_opposite_face_eV": 1.18, "k_mesh": [6, 6, 1], "largest_force_eV_per_angstrom": 0.102, "relaxation_settled": true, "thickest_mixed_layer_angstrom": 0.0, "contact_atoms": 62, "contact_atoms_over_3.6_angstrom_from_the_semiconductors": 48, "structure_from_the_learned_potential": {"lattice_angstrom": [[0.0, 5.329, 0.0], [-4.615, -2.664, 0.0], [1.53, 0.887, 46.204]], "species": ["W", "W", "W", "B", "B", "B", "B", "B", "B", "W", "W", "Si", "Si", "Si", "C", "C", "C", "Si", "Si", "Si", "C", "C", "C", "Si", "Si", "Si", "C", "C", "C", "Si", "Si", "Si", "C", "C", "C", "Si", "Si", "Si", "C", "C", "C", "Si", "Si", "Si", "C", "C", "C", "Si", "Si", "Si", "C", "C", "C", "Si", "Si", "Si", "C", "C", "C", "Si", "Si", "Si", "B", "B", "B", "B", "B", "B", "W", "W", "W", "B", "B", "B", "B", "B", "B", "W", "W", "W", "B", "B", "B", "B", "B", "B", "W", "W", "W", "B", "B", "B", "B", "B", "B", "W", "W", "W", "B", "B", "B", "B", "B", "B", "W", "W", "W", "B", "B", "B", "B", "B", "B"], "cartesian_positions_angstrom": [[-4.614, 0.888, -14.512], [-1.538, 0.888, -14.512], [-3.075, -1.776, -14.494], [-4.592, -0.9, -12.921], [-3.076, 1.801, -12.919], [-1.56, -0.902, -12.918], [-4.581, -2.646, -12.906], [-1.57, 2.683, -12.903], [-3.075, -0.038, -12.903], [-1.536, 0.888, -11.453], [-4.615, 0.888, -11.453], [-4.389, -1.016, -9.738], [-3.079, 2.031, -9.738], [-1.766, -1.018, -9.738], [-3.078, 1.78, -7.866], [-1.543, -0.89, -7.865], [-4.611, -0.89, -7.866], [-1.535, 2.662, -7.241], [-0.005, -0.002, -7.241], [-3.077, 0.004, -7.24], [-3.078, 0.002, -5.347], [-0.003, -0.001, -5.348], [-1.538, 2.663, -5.348], [-0.0, 1.776, -4.719], [-1.54, 4.44, -4.719], [-3.078, 1.777, -4.719], [0.0, 1.776, -2.831], [-1.538, 4.441, -2.831], [-3.077, 1.776, -2.831], [-1.538, 0.888, -2.204], [-3.077, -1.776, -2.204], [0.0, 3.553, -2.204], [-1.538, 0.888, -0.317], [-3.077, -1.776, -0.317], [0.0, 3.553, -0.317], [-3.077, 0.0, 0.314], [0.0, 0.0, 0.314], [-1.538, 2.664, 0.314], [-3.077, 0.0, 2.206], [0.0, 0.0, 2.206], [-1.538, 2.664, 2.206], [-1.538, 0.888, 2.831], [-3.077, -1.776, 2.831], [0.0, 3.553, 2.831], [-1.538, 0.89, 4.719], [-3.077, -1.774, 4.719], [0.0, 3.554, 4.719], [-0.0, 1.778, 5.349], [-1.538, 4.442, 5.349], [-3.077, 1.778, 5.348], [-1.538, 4.441, 7.237], [-4.614, -0.888, 7.237], [-3.076, 1.777, 7.236], [-4.615, 2.665, 7.868], [-1.538, 2.665, 7.868], [-3.077, 0.001, 7.868], [-1.538, 2.666, 9.765], [-4.616, 2.666, 9.765], [-3.077, 0.002, 9.765], [-4.616, -0.886, 10.378], [-1.539, 4.443, 10.378], [-3.077, 1.778, 10.378], [-4.612, -0.889, 12.456], [-1.535, 4.44, 12.456], [-3.073, 1.775, 12.456], [-4.611, 0.887, 12.614], [-3.073, 3.552, 12.614], [-1.535, 0.887, 12.614], [-4.611, 2.667, 14.111], [-3.073, 0.003, 14.111], [-1.535, 2.667, 14.111], [-3.073, 1.776, 15.656], [-1.535, 4.441, 15.656], [-4.612, -0.888, 15.656], [-3.075, -0.0, 16.314], [-4.613, 2.664, 16.314], [-1.536, 2.664, 16.314], [-4.613, -0.888, 17.883], [-1.536, 4.441, 17.883], [-3.074, 1.776, 17.883], [-4.613, 0.889, 19.439], [-1.537, 0.889, 19.439], [-3.075, 3.553, 19.439], [-3.075, 0.002, 19.44], [-4.613, 2.666, 19.44], [-1.537, 2.666, 19.44], [-4.615, -0.888, 21.0], [-1.538, 4.441, 21.0], [-3.076, 1.777, 21.0], [-3.079, -0.001, 22.57], [-4.617, 2.664, 22.57], [-1.54, 2.664, 22.57], [-4.617, -0.89, 23.22], [-1.541, 4.439, 23.22], [-3.079, 1.774, 23.22], [-3.079, 0.0, 24.791], [-4.618, 2.665, 24.791], [-1.541, 2.665, 24.791], [-4.618, -0.887, 26.35], [-1.542, 4.442, 26.35], [-3.08, 1.778, 26.35], [-4.618, 0.89, 26.352], [-1.542, 0.89, 26.352], [-3.08, 3.554, 26.352], [-3.082, 0.002, 27.91], [-4.62, 2.667, 27.91], [-1.544, 2.667, 27.91], [-4.621, -0.888, 29.471], [-1.544, 4.441, 29.489], [-3.083, 1.776, 29.471], [-3.095, 0.006, 30.138], [-4.611, 2.67, 30.139], [-1.546, 2.651, 30.138]]}, "structure_relaxed_in_r2scan": {"lattice_angstrom": [[0.0, 5.329, 0.0], [-4.615, -2.664, 0.0], [1.536, 0.887, 46.169]], "species": ["W", "W", "W", "B", "B", "B", "B", "B", "B", "W", "W", "Si", "Si", "Si", "C", "C", "C", "Si", "Si", "Si", "C", "C", "C", "Si", "Si", "Si", "C", "C", "C", "Si", "Si", "Si", "C", "C", "C", "Si", "Si", "Si", "C", "C", "C", "Si", "Si", "Si", "C", "C", "C", "Si", "Si", "Si", "C", "C", "C", "Si", "Si", "Si", "C", "C", "C", "Si", "Si", "Si", "B", "B", "B", "B", "B", "B", "W", "W", "W", "B", "B", "B", "B", "B", "B", "W", "W", "W", "B", "B", "B", "B", "B", "B", "W", "W", "W", "B", "B", "B", "B", "B", "B", "W", "W", "W", "B", "B", "B", "B", "B", "B", "W", "W", "W", "B", "B", "B", "B", "B", "B"], "cartesian_positions_angstrom": [[-4.612, 0.889, -14.501], [-1.538, 0.886, -14.501], [-3.078, -1.776, -14.464], [-4.598, -0.898, -12.922], [-3.076, 1.795, -12.923], [-1.554, -0.898, -12.923], [-4.583, -2.646, -12.906], [-1.571, 2.684, -12.905], [-3.077, -0.037, -12.907], [-1.539, 0.891, -11.462], [-4.618, 0.887, -11.461], [-4.413, -1.005, -9.744], [-3.079, 2.002, -9.744], [-1.737, -1.0, -9.744], [-3.076, 1.785, -7.865], [-1.546, -0.893, -7.866], [-4.606, -0.893, -7.866], [-1.532, 2.661, -7.241], [-0.005, -0.003, -7.24], [-3.077, 0.006, -7.24], [-3.077, 0.003, -5.344], [-0.002, -0.002, -5.344], [-1.535, 2.663, -5.345], [0.0, 1.776, -4.721], [-1.538, 4.44, -4.721], [-3.076, 1.776, -4.721], [0.0, 1.776, -2.831], [-1.538, 4.441, -2.831], [-3.077, 1.776, -2.831], [-1.538, 0.888, -2.204], [-3.077, -1.776, -2.204], [0.0, 3.553, -2.204], [-1.538, 0.888, -0.317], [-3.077, -1.776, -0.317], [0.0, 3.553, -0.317], [-3.077, 0.0, 0.314], [0.0, 0.0, 0.314], [-1.538, 2.664, 0.314], [-3.077, 0.0, 2.206], [0.0, 0.0, 2.206], [-1.538, 2.664, 2.206], [-1.538, 0.888, 2.831], [-3.077, -1.776, 2.831], [0.0, 3.553, 2.831], [-1.538, 0.888, 4.722], [-3.076, -1.776, 4.722], [0.001, 3.553, 4.722], [0.001, 1.776, 5.35], [-1.538, 4.441, 5.35], [-3.076, 1.777, 5.35], [-1.54, 4.442, 7.241], [-4.616, -0.887, 7.241], [-3.078, 1.777, 7.24], [-4.617, 2.666, 7.875], [-1.54, 2.665, 7.875], [-3.078, 0.001, 7.874], [-1.541, 2.668, 9.769], [-4.618, 2.668, 9.769], [-3.079, 0.003, 9.769], [-4.618, -0.885, 10.4], [-1.541, 4.444, 10.401], [-3.08, 1.78, 10.4], [-4.613, -0.889, 12.455], [-1.536, 4.44, 12.455], [-3.074, 1.776, 12.455], [-4.612, 0.887, 12.645], [-3.075, 3.552, 12.646], [-1.536, 0.888, 12.646], [-4.612, 2.662, 14.091], [-3.074, -0.002, 14.09], [-1.535, 2.663, 14.091], [-3.072, 1.774, 15.636], [-1.534, 4.438, 15.638], [-4.611, -0.891, 15.636], [-3.072, -0.003, 16.312], [-4.611, 2.662, 16.312], [-1.534, 2.662, 16.312], [-4.614, -0.889, 17.865], [-1.538, 4.44, 17.864], [-3.076, 1.775, 17.865], [-4.616, 0.888, 19.429], [-1.539, 0.888, 19.43], [-3.077, 3.552, 19.43], [-3.076, -0.001, 19.429], [-4.614, 2.664, 19.429], [-1.538, 2.663, 19.429], [-4.615, -0.888, 20.994], [-1.537, 4.44, 20.995], [-3.077, 1.775, 20.994], [-3.076, -0.001, 22.557], [-4.617, 2.663, 22.558], [-1.539, 2.665, 22.558], [-4.613, -0.889, 23.214], [-1.538, 4.44, 23.216], [-3.076, 1.773, 23.214], [-3.079, 0.0, 24.771], [-4.615, 2.665, 24.774], [-1.54, 2.662, 24.774], [-4.618, -0.888, 26.343], [-1.541, 4.441, 26.337], [-3.079, 1.776, 26.343], [-4.616, 0.887, 26.344], [-1.539, 0.886, 26.345], [-3.077, 3.552, 26.345], [-3.076, -0.002, 27.895], [-4.618, 2.661, 27.899], [-1.539, 2.666, 27.899], [-4.617, -0.89, 29.464], [-1.539, 4.439, 29.474], [-3.078, 1.776, 29.464], [-3.092, 0.007, 30.124], [-4.602, 2.67, 30.127], [-1.539, 2.647, 30.127]]}}], "notes_on_the_results": {"notes": ["the search could add or remove atoms at the chemical potentials given, as if from a reservoir, and the interface energy includes what that gained; had the two crystals been their only source, with pure elements left over, the same cells would give 1.79 J/m², or less if those elements reacted in turn"]}, "run_times": ["structure search with the learned potential PET-MAD, 2 runs (113 to 277 atoms): 586 to 1,730 s each on 16 vCPUs (AMD EPYC, Intel Xeon).", "r²SCAN relaxation in our DFT code (113 atoms): 93 s on 16 vCPUs (Intel Xeon).", "r²SCAN single point in our DFT code (113 atoms): 379 s on 16 vCPUs (Intel Xeon)."]}